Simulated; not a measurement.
{"formula": "TaSbO4", "space_group": "Pnna", "property": "core-level binding energy in X-ray photoemission", "of": {"line": "O 1s"}, "method": {"name": "HSE06 without the valence electrons' spin–orbit coupling, with a core electron taken out of one atom in a supercell of 96 atoms, and the valence electrons relaxed (ΔSCF)", "program": "dft", "known_error": "In our tests without moments, this calculation in HSE06 missed 25 measured lines of B to Ti by 0.45 eV on average, mostly on the low side."}, "notes": ["The hole leaves the supercell charged. The DFT code adds 0.35 eV for its periodic images, with the electrons' permittivity of 5.1 to 5.6 that it gives in r²SCAN.", "Counted from the valence band's top, an energy tells as much of that top as of the atom's charge, and a spectrum that is counted from the Fermi level would lie higher.", "The sites of O are numbered as the structure lists them, and a value without a site is the mean over its atoms.", "The energies are the calculation's own, with no measured line to set their scale. In the supercell, the DFT code's search for a lower state of the electrons was off. Satellites, vibrations and surfaces are left out.", "The remaining notes are on the crystal's structure and ground state.", "In a wide-gap oxide of Ti, V, Nb, Ta, Mo or W, the gap in r²SCAN is typically 0 to 15% below the measured edge of absorption, by our tests."], "structure": {"cell": {"a": 5.56, "b": 11.887, "c": 4.97}, "sites": [["Ta", "4d", 0.1236, 0.25, 0.25], ["Sb", "4c", 0.25, 0, 0.6958], ["O", "8e", 0.0808, 0.0948, 0.4165], ["O", "8e", 0.1513, 0.6991, 0.5075]], "relaxed_in": "r²SCAN", "starting_structure": "a calculated one from the Materials Project"}, "values": {"binding_energy_from_the_valence_band_top_eV": 527.38, "binding_energy_from_the_valence_band_top_by_site_eV": {"O1": 527.82, "O2": 526.93}, "counted_from": "the valence band's top"}, "ground_state": {"method": "r²SCAN", "program": "dft", "energy_above_hull_meV_per_atom": 0, "magnetic_order": "none"}, "notes_on_the_results": {"notes": ["The same calculation in plain r²SCAN gives a mean of 528.53 eV. Part of that difference is the core's own, and alike in all of the element's crystals."]}, "run_times": {"this_property": ["HSE06 single point (24 atoms, 16 k-points): 19 s on 16 vCPUs (AMD EPYC).", "r²SCAN DFPT permittivity and Born charges with their ground state (24 atoms, 24 k-points, further k-points of its own for the field's response): 19 s on 16 vCPUs (AMD EPYC).", "pydefect, image-charge correction: 1 s on 4 vCPUs (Intel Xeon).", "HSE06 ΔSCF core-level binding energy from a ground state and a spin-polarised core-hole run, 2 runs (96 atoms, 4 k-points): 30 to 40 min each on 32 vCPUs (Intel Xeon).", "r²SCAN single point (24 atoms, 16 k-points): 8 s on 4 vCPUs (AMD EPYC).", "r²SCAN ΔSCF core-level binding energy from a ground state and a spin-polarised core-hole run, 2 runs (96 atoms, 4 k-points): 55 s to 2.0 min each on 16 vCPUs (AMD EPYC).", "Together these used 38 vCPU-hours."]}}